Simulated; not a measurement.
{"series": "Ru(CH3C(CH)CHC(CH2)CH3)(dmpd)* → Ru(dmpd)* + CH3C(CH)CHC(CH2)CH3* (dmpd is 2,4-dimethylpentadienyl, C7H11), on the clean faces of conductors", "what_changes": "the face", "about": "These values are gathered from the members' own records, and the series may have further members that aren't given here. A pair of members is compared in the methods that have both. The methods disagree on it if two put it in opposite orders, each by more than any stated margin, and it's otherwise too close to tell if one is within that margin. Signs are counted likewise. A percentage is null where the mean size is within the margin. Agreement between methods doesn't show that they're right.", "quantities": [{"quantity": "the reaction's energy, in eV", "methods_and_checks": ["Plane-wave PAW DFT. rev-vdW-DF2 made the structures and vibrations, from starts that learned potentials proposed, and r²SCAN+rVV10, optB88-vdW and RPBE are single points on those structures. optB88-vdW is close kin to rev-vdW-DF2, so their agreement shows little, and RPBE has no dispersion, so it binds large fragments too weakly. A star marks what is adsorbed. Each fragment is alone in its cell on a clean face, where a film that grows is crowded and rough. Energies are electronic, with no zero-point energy unless they say so. Against 9 binding energies of H, O and small molecules on Ru, Rh and Ir, derived from measurements, the mean absolute error was 0.33 eV (29% of the mean size) in rev-vdW-DF2, 0.49 (43%) in r²SCAN+rVV10, 0.33 (29%) in optB88-vdW and 0.29 (25%) in RPBE. In rev-vdW-DF2, all of them were too strong. RPBE's error is mostly that of NH₃ and two alkanes, which it binds too weakly or not at all. In rev-vdW-DF2, 7 differences between them of over 0.2 eV (0.61 on average) were 25% off, and 100% had the right sign. So rev-vdW-DF2 missed our pass mark (0.2 eV and 25%, with differences under 50% off and 85% right in sign). Trends between faces are barely tested. No measured case had a halogen, a precursor or a large ligand, or was on Mo or a compound. In all 26 whole reactions that were checked against tabulated enthalpies (of metal halides, carbonyls and RuO₄), all four methods put the way from the gaseous precursor to the film too far uphill, by a mean 1.6 to 1.9 eV a molecule (47% to 57% of the mean size). Their spread doesn't show this error, and how it's shared among the steps is unknown."], "members": [{"member": "Ru(0001)", "rev-vdW-DF2": -0.43, "r²SCAN+rVV10": -0.57, "optB88-vdW": -0.37, "RPBE": -0.68}, {"member": "Ru(10-15)", "rev-vdW-DF2": -0.47, "r²SCAN+rVV10": -0.51, "optB88-vdW": -0.4, "RPBE": -0.64}], "agreement": {"margin": 0.05, "all methods but RPBE": {"on_each_member's_sign": {"agree": 2, "disagree": 0}, "on_each_pair's_order": {"agree": 0, "disagree": 0, "too_close_to_tell": 1}}, "all methods": {"on_each_member's_sign": {"agree": 2, "disagree": 0}, "on_each_pair's_order": {"agree": 0, "disagree": 0, "too_close_to_tell": 1}}, "r²SCAN+rVV10 against rev-vdW-DF2": {"on_each_member's_sign": {"agree": 2, "disagree": 0}, "on_each_pair's_order": {"agree": 0, "disagree": 0, "too_close_to_tell": 1}, "mean_difference": -0.09, "mean_absolute_difference_as_percent_of_the_mean_size": 20.0, "mean_absolute_difference_in_changes_between_members_as_percent_of_their_mean_size": null}, "optB88-vdW against rev-vdW-DF2": {"on_each_member's_sign": {"agree": 2, "disagree": 0}, "on_each_pair's_order": {"agree": 0, "disagree": 0, "too_close_to_tell": 1}, "mean_difference": 0.065, "mean_absolute_difference_as_percent_of_the_mean_size": 14.4, "mean_absolute_difference_in_changes_between_members_as_percent_of_their_mean_size": null}, "RPBE against rev-vdW-DF2": {"on_each_member's_sign": {"agree": 2, "disagree": 0}, "on_each_pair's_order": {"agree": 0, "disagree": 0, "too_close_to_tell": 1}, "mean_difference": -0.21, "mean_absolute_difference_as_percent_of_the_mean_size": 46.7, "mean_absolute_difference_in_changes_between_members_as_percent_of_their_mean_size": null}}}, {"quantity": "the barrier, as the rise from the reactants to the highest of them, the top and the products, in eV", "methods_and_checks": ["Plane-wave PAW DFT. rev-vdW-DF2 made the structures and vibrations, from starts that learned potentials proposed, and r²SCAN+rVV10, optB88-vdW and RPBE are single points on those structures. optB88-vdW is close kin to rev-vdW-DF2, so their agreement shows little, and RPBE has no dispersion, so it binds large fragments too weakly. A star marks what is adsorbed. Each fragment is alone in its cell on a clean face, where a film that grows is crowded and rough. Energies are electronic, with no zero-point energy unless they say so. Against 15 barriers of small molecules on Ru, Rh, Ir and NiAl, derived from measurements (three are those of functionals that match molecular beams, one of them RPBE), the mean absolute error was 0.41 eV (46% of the mean size) in rev-vdW-DF2, 0.50 (55%) in r²SCAN+rVV10, 0.35 (39%) in optB88-vdW and 0.16 (18%) in RPBE. On average rev-vdW-DF2 put the 7 from the gas 0.56 eV (77%) too low, the 5 splittings on the surface 0.29 eV (31%) too low and the 3 recombinations 0.28 eV (22%) too high. In rev-vdW-DF2, 29 differences between them of over 0.2 eV (0.87 on average) were 58% off, and 86% had the right sign. So rev-vdW-DF2 missed our pass mark (0.2 eV and 25%, with differences under 50% off and 85% right in sign). RPBE met it. Trends between faces are barely tested. No measured case had a halogen, a precursor or a large ligand, or was on Mo or a silicide. In all 26 whole reactions that were checked against tabulated enthalpies (of metal halides, carbonyls and RuO₄), all four methods put the way from the gaseous precursor to the film too far uphill, by a mean 1.6 to 1.9 eV a molecule (47% to 57% of the mean size). Their spread doesn't show this error, and how it's shared among the steps is unknown."], "members": [{"member": "Ru(0001)", "rev-vdW-DF2": 0.51, "r²SCAN+rVV10": 0.46, "optB88-vdW": 0.45, "RPBE": 0.3}, {"member": "Ru(10-15)", "rev-vdW-DF2": 1.1, "r²SCAN+rVV10": 1.23, "optB88-vdW": 1.08, "RPBE": 0.8}], "agreement": {"margin": 0.05, "all methods but RPBE": {"on_each_member's_sign": {"agree": 2, "disagree": 0}, "on_each_pair's_order": {"agree": 1, "disagree": 0}}, "all methods": {"on_each_member's_sign": {"agree": 2, "disagree": 0}, "on_each_pair's_order": {"agree": 1, "disagree": 0}}, "r²SCAN+rVV10 against rev-vdW-DF2": {"on_each_member's_sign": {"agree": 2, "disagree": 0}, "on_each_pair's_order": {"agree": 1, "disagree": 0}, "mean_difference": 0.04, "mean_absolute_difference_as_percent_of_the_mean_size": 11.2, "mean_absolute_difference_in_changes_between_members_as_percent_of_their_mean_size": 30.5}, "optB88-vdW against rev-vdW-DF2": {"on_each_member's_sign": {"agree": 2, "disagree": 0}, "on_each_pair's_order": {"agree": 1, "disagree": 0}, "mean_difference": -0.04, "mean_absolute_difference_as_percent_of_the_mean_size": 5.0, "mean_absolute_difference_in_changes_between_members_as_percent_of_their_mean_size": 6.8}, "RPBE against rev-vdW-DF2": {"on_each_member's_sign": {"agree": 2, "disagree": 0}, "on_each_pair's_order": {"agree": 1, "disagree": 0}, "mean_difference": -0.255, "mean_absolute_difference_as_percent_of_the_mean_size": 31.7, "mean_absolute_difference_in_changes_between_members_as_percent_of_their_mean_size": 15.3}}}]}